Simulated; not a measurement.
{"formula": "RbPaOSe2", "space_group": "P2_1/m", "property": "orbital make-up of the electronic states", "method": {"name": "r²SCAN+rVV10, with Löwdin's projections of the states", "program": "our DFT code", "known_error": "In our tests on 61 crystals, our DFT code and VASP agreed within 0.05 eV on a centre and 1 point on a share nine times in ten, but another choice of orbitals often changes a share by 10 to 60% of itself, and typically moves a centre by 0.1 eV, or by 0.3 for an early metal's d and 0.7 for a metal's p."}, "notes": ["Our DFT code projects the states on free atoms' orbitals, made orthogonal by Löwdin's method, and our own script averages over energy, so counts and shares are approximate.", "A shell's centre is the mean energy of the middle 80% of its filled states, over all its element's atoms, and its marks are the means around their 10% and 90% points. Its count includes its share of the bonds, so a formally empty shell has one too.", "What a shell has below the lowest energy that is counted, as in the 2s bands of N, O and F, is left out, so its count can be short.", "Energies are from the valence-band top, and states are counted down to −12 eV, or −17 for Rb 4p. A shell may have gaps between its marks, so its centre is a mean and needn't be a level. Weight in a distant band can pull a mark far out, and the centre too.", "In reality the 5f states of Pa are much changed by spin–orbit coupling and by correlation, which are left out, so their figures are only a rough guide.", "The shares of the highest filled and the lowest empty state are means over any states that are degenerate with them. Those within 0.3 eV can differ, since a flatter band nearby can outweigh that state.", "The rest of the states lies in shells that aren't named, such as most elements' outer s, or in no orbital, as between the atoms. Most metals' empty p shells aren't projected on, so their neighbours' counts and shares take in part of that weight.", "The d shell of Pa is wide enough to take in part of the neighbours' states, so its weight in the filled states can be too high.", "These states are calculated without spin–orbit coupling, which would split Rb 4p and Se 4p.", "The remaining notes are on the crystal's structure and ground state.", "Few compounds of Pa have been made, so a missing competing phase is likelier than usual.", "The gap in r²SCAN+rVV10 is typically 20 to 30% too narrow, by our tests.", "With spin–orbit coupling a gap in r²SCAN+rVV10 is usually too narrow, so it needn't be nearer the real one than the gap without."], "values": {"filled_shells": {"Rb 4p": {"electrons_per_atom": 6.0, "centre_eV": -9.46, "lower_mark_eV": -9.5, "upper_mark_eV": -9.4}, "Pa 6d": {"electrons_per_atom": 2.4, "centre_eV": -2.97, "lower_mark_eV": -9.8, "upper_mark_eV": -0.8}, "Pa 5f": {"electrons_per_atom": 1.6, "centre_eV": -1.44, "lower_mark_eV": -3.3, "upper_mark_eV": -0.3}, "O 2p": {"electrons_per_atom": 4.4, "centre_eV": -2.97, "lower_mark_eV": -3.4, "upper_mark_eV": -1.6}, "Se 4p": {"electrons_per_atom": 4.5, "centre_eV": -1.07, "lower_mark_eV": -2.5, "upper_mark_eV": -0.2}}, "shares_within_0.3_eV_of_the_valence_band_top_percent": {"Se 4p": 80, "Pa 5f": 8, "O 2p": 5, "Pa 6d": 3, "the rest": 3}, "shares_within_0.3_eV_of_the_conduction_band_bottom_percent": {"Pa 5f": 91, "Pa 6d": 6, "Se 4p": 2, "the rest": 2}, "shares_of_the_highest_filled_state_percent": {"Se 4p": 79, "Pa 5f": 8, "O 2p": 8, "Pa 6d": 2, "the rest": 4}, "shares_of_the_lowest_empty_state_percent": {"Pa 5f": 86, "Pa 6d": 9, "Se 4p": 3, "the rest": 2}}, "structure": {"cell": {"a": 7.732, "b": 4.278, "c": 9.234, "beta": 106.03}, "sites": [["Rb", "2e", 0.1886, 0.25, 0.3103], ["Pa", "2e", 0.305, 0.25, 0.8202], ["O", "2e", 0.0554, 0.25, 0.7638], ["Se", "2e", 0.663, 0.25, 0.3692], ["Se", "2e", 0.6897, 0.25, 0.9616]], "relaxed_in": "r²SCAN+rVV10", "starting_structure": "a calculated one from the Alexandria database"}, "ground_state": {"method": "r²SCAN+rVV10", "program": "our DFT code", "energy_above_hull_meV_per_atom": 62, "magnetic_order": "none"}, "notes_on_the_results": {"notes": ["The highest energy at which Rb 4p holds most of the states is −9.30 eV, and the next band begins 5.70 eV above that."]}, "run_times": {"this_property": ["Our DFT code, r²SCAN+rVV10 single point with density of states (10 atoms, 72 k-points, 728-point k-mesh for the density of states): 26 s on 16 vCPUs (AMD EPYC)."]}}